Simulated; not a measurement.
{"step": "SiHBr* → SiBr* + H*", "face": "NbSi₂(10-12)", "about": "Part of a network of reactions for the thermal atomic layer deposition of NbSi2 on itself. The slab was cut from the crystal at rev-vdW-DF2's lattice (a = 4.810, c = 6.607 Å), and is 7.6 Å thick, with its lowest 52% of atoms held and Si outermost. In rev-vdW-DF2 it had the lowest surface energy, by only 1 to 3%, of 24 endings of 6 low-index faces that aren't polar, each in its smallest cell, at chemical potentials midway between those of the film's equilibria with its two neighbouring solids. In rev-vdW-DF2's tests of this slab with Cl, CO and an adatom, a finer k-mesh than the energies' moved an energy of adsorption by up to 0.006 eV (0.5%), a wider cell (where the site was the same) by 0.01 eV (1.0%), and more held layers by 0.03 eV (2.5%), where the percentages are of those energies' mean size.", "method": "Plane-wave PAW DFT in our DFT code. rev-vdW-DF2 made the structures and vibrations, from starts that learned potentials proposed, and r²SCAN+rVV10, optB88-vdW and RPBE are single points on those structures. optB88-vdW is close kin to rev-vdW-DF2, so their agreement shows little, and RPBE has no dispersion, so it binds large fragments too weakly. A star marks what is adsorbed. Each fragment is alone in its cell on a clean face, where a film that grows is crowded and rough. Energies are electronic, with no zero-point energy unless they say so. The slab is Nb27Si60, with its lowest 45 atoms held, in a cell of 1.53 nm² by 25 Å, with a dipole correction. Its k-mesh is 2×2 shifted for structures and 3×3 shifted for energies, which are extrapolated from a Gaussian smearing of 0.2 eV. Each energy had a search for lower electronic states. rev-vdW-DF2's also tested for a magnet, and the other methods have spin only where it found one. Wavenumbers are with the slab held still, so by the reduced mass the stretch of a bond to one of its atoms is too low, by up to about half where that atom is much the lighter. Reactants and products are each at their lowest found, and apart, from runs that aren't among those timed here. Atoms count as bonded within 1.22 times the sum of their covalent radii plus 0.1 Å, and hollows of different stacking aren't told apart.", "search": "The learned potential PET-MAD began 18 scans and 40 guesses with the bonds half made, and refined the lowest, which it also tried at 24 other places. Another learned potential climbed from 32 copies of the lowest tops. DFT tried 2 of the lowest paths, and a lower one may exist. Moves between sites and conformers are taken to be faster than the step. One calculator jumped between all these structures, which is the likely cause of any warning on its trajectory's energy.", "known_errors": ["Against 15 barriers of small molecules on Ru, Rh, Ir and NiAl, derived from measurements (three are those of functionals that match molecular beams, one of them RPBE), the mean absolute error was 0.41 eV (46% of the mean size) in rev-vdW-DF2, 0.50 (55%) in r²SCAN+rVV10, 0.35 (39%) in optB88-vdW and 0.16 (18%) in RPBE. On average rev-vdW-DF2 put the 7 from the gas 0.56 eV (77%) too low, the 5 splittings on the surface 0.29 eV (31%) too low and the 3 recombinations 0.28 eV (22%) too high. In rev-vdW-DF2, 29 differences between them of over 0.2 eV (0.87 on average) were 58% off, and 86% had the right sign. So rev-vdW-DF2 missed our pass mark (0.2 eV and 25%, with differences under 50% off and 85% right in sign). RPBE met it. Trends between faces are barely tested. No measured case had a halogen, a precursor or a large ligand, or was on Mo or a silicide.", "A random 162 steps were searched again on PET-MAD alone, about three times as hard and from another seed. In rev-vdW-DF2 its top was over 0.1 eV lower (about 14% of a typical barrier) in 24, and that much higher in 11. Only 10 of the lower ones were converged saddles that lead to the products, and those were at most 0.5 eV lower.", "As a test of the program alone, VASP made r²SCAN+rVV10 single points on the same structures for 1099 steps of smaller fragments without spin. Its barriers differed from our DFT code's by a mean 0.004 eV (0.6% of their mean size), and by at most 0.03."], "outcome": "The top is a saddle that was converged on DFT's forces, with a negative curvature along its mode. DFT relaxations from its two sides gave the structures before and after it. Those could stop at 0.05 eV/Å, so either may be a shelf and no true minimum.", "top_above_the_reactants_eV": {"rev-vdW-DF2": 0.02, "r²SCAN+rVV10": 0.02, "optB88-vdW": 0.04, "RPBE": 0.02, "range": "0.02 eV, of values near zero (0.02 eV without RPBE)"}, "reaction_energy_eV": {"rev-vdW-DF2": -0.45, "r²SCAN+rVV10": -0.53, "optB88-vdW": -0.45, "RPBE": -0.44, "range": "0.09 eV, 19% of their mean size (0.08 eV without RPBE)", "signs": "agree"}, "rates": {"about": "By transition-state theory, at kT/h over the highest in free energy of the top and the two sides, with no tunnelling, diffusion or count of equivalent paths. Where two fragments meet, a constant is per site, and is to be multiplied by both coverages. The adsorbate's atoms vibrate harmonically on a rigid slab, with imaginary modes and those under 50 cm⁻¹ raised to that, which understates the entropy of what is loosely bound.", "°C": [200, 300, 400], "forward": {"rev-vdW-DF2_zero_point_change_to_the_top_eV": -0.05, "rev-vdW-DF2_prefactor_over_the_top_at_300_°C_per_s": "9.0e+12", "log10_rate_constant_per_s": {"rev-vdW-DF2": [13.0, 13.1, 13.1], "r²SCAN+rVV10": [13.0, 13.1, 13.1], "optB88-vdW": [13.0, 13.0, 13.1], "RPBE": [13.0, 13.1, 13.1], "range": [0.0, 0.1, 0.0], "range_without_RPBE": [0.0, 0.1, 0.0]}}, "backward": {"rev-vdW-DF2_zero_point_change_to_the_top_eV": -0.05, "rev-vdW-DF2_prefactor_over_the_top_at_300_°C_per_s": "1.2e+13", "log10_rate_constant_per_s": {"rev-vdW-DF2": [8.4, 9.3, 9.9], "r²SCAN+rVV10": [7.5, 8.6, 9.4], "optB88-vdW": [8.4, 9.2, 9.9], "RPBE": [8.4, 9.3, 10.0], "range": [0.9, 0.7, 0.6], "range_without_RPBE": [0.9, 0.7, 0.5]}}}, "in_rev-vdW-DF2": {"apart": {"SiHBr*": "Si to 2 Nb and 2 Si; H to 1 Nb", "H*": "H to 1 Nb and 1 Si", "SiBr*": "Si to 2 Nb and 2 Si"}, "along_the_path": {"before": {"eV_against_the_top_on_the_structures_mesh": -0.02, "parting_Si1–H2_Å": 1.75, "bonded": "Si to 2 Nb and 2 Si; H to 1 Nb"}, "top": {"eV_against_the_top_on_the_structures_mesh": 0.0, "parting_Si1–H2_Å": 1.94, "bonded": "Si to 2 Nb and 2 Si; H to 1 Nb"}, "after": {"eV_against_the_top_on_the_structures_mesh": -0.21, "parting_Si1–H2_Å": 2.78, "bonded": "Si to 2 Nb and 2 Si; H to 1 Nb and 1 Si"}}, "at_the_top": {"bonds_to_the_slab_Å": {"Si1–Si(s)": [2.51, 2.55], "Si1–Nb(s)": [2.56, 2.64], "H2–Nb(s)": [1.89]}, "own_bonds_Å": {"Si1–Br3": 2.24}, "bader_charge_e": -0.48, "bader_charges_e": {"Si1": 0.56, "H2": -0.41, "Br3": -0.63}, "work_function_eV": {"clean": 4.98, "with_it": 5.03}, "d_band_centre_of_the_bonded_atoms_when_clean_eV": 0.6, "largest_move_of_a_slab_atom_Å": 0.11, "wavenumbers_cm-1": "382i 40 50 131 148 264 453 677 1420", "structure_Å": "Si1 0.00 0.00 0.44; H2 0.64 -1.83 0.59; Br3 -0.41 0.11 2.64; Nb(s) -1.71 -0.35 -1.53; Nb(s) 1.31 -1.52 -1.15; Si(s) -0.83 2.16 -0.63; Si(s) 2.15 0.99 -0.39"}}, "run_times": ["a search for a fragment's poses with the learned potential PET-MAD (90 atoms): 153 s on 16 vCPUs (AMD EPYC).", "a search for a step's saddles with the learned potential PET-MAD (90 atoms): 361 s on 16 vCPUs (AMD EPYC).", "rev-vdW-DF2 search for a saddle and its ends in our DFT code, with the learned potential PET-MAD choosing the steps (90 atoms): 334 s on 16 vCPUs (AMD EPYC).", "rev-vdW-DF2 relaxation of a slab in our DFT code (87 atoms): 33 s on 16 vCPUs (AMD EPYC).", "rev-vdW-DF2 single point on a slab in our DFT code, with a search for lower electronic states, 3 runs (87 to 90 atoms): 16 to 188 s each on 16 vCPUs (AMD EPYC).", "r²SCAN+rVV10 single point on a slab in our DFT code, with a search for lower electronic states, 2 runs (87 to 90 atoms): 89 to 114 s each on 16 vCPUs (AMD EPYC).", "optB88-vdW single point on a slab in our DFT code, with a search for lower electronic states, 2 runs (87 to 90 atoms): 48 to 73 s each on 16 vCPUs (AMD EPYC).", "RPBE single point on a slab in our DFT code, with a search for lower electronic states, 2 runs (87 to 90 atoms): 24 to 35 s each on 16 vCPUs (AMD EPYC).", "searches for saddles and their ends with a learned potential, and not DFT (90 atoms): 18 s on one shared H100.", "rev-vdW-DF2 force constants of an adsorbate by finite differences in our DFT code (90 atoms): 242 s on 16 vCPUs (AMD EPYC)."]}